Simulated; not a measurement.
{"formula": "SbOF3", "space_group": "P2_12_12_1", "property": "lattice thermal conductivity", "of": {"temperature_K": 600}, "method": {"name": "the phonons' Boltzmann equation with three-phonon, four-phonon and isotope scattering, and wave-like tunnelling between branches, on forces from r²SCAN", "program": "The DFT code, phono3py 4.13 and FourPhonon 1.3, with our own scripts for the force constants", "known_error": "In our test of r²SCAN near 300 K on 7 crystals with such strongly damped phonons, it was typically a factor of 1.4 from the measured value, and mostly too low."}, "notes": ["The crystal is taken as perfectly ordered, and any mixing of its elements on one kind of site, as in a solid solution, would usually lower the conductivity, and greatly if their masses differ widely.", "The conductivity is a mean over directions, for the perfect lattice as it is at 0 K, whether or not that survives to this temperature.", "The force constants were fitted to the forces in 70 randomly displaced supercells, with Born charges found by perturbation theory with r²SCAN.", "The strongest bonds set the cubic forces' share, which says little of a loosely held atom.", "The carriers' medians are weighted by the heat that each mode carries, and that of the free path needn't be the product of the other two. These medians follow whichever modes still carry the heat, so more scattering can raise them.", "Branches are counted from the lowest at each wavevector.", "The phonons' mesh has 315 wavevectors, and a listed mode's share of the heat is that of all its equivalent wavevectors together. The modes nearest Γ also stand for the longer waves that the mesh misses, so their shares, and those of the lowest frequencies, depend on the mesh. The four-phonon rates are sampled at random, so the lifetime and share of a mode that is scattered mostly that way can be far off.", "Tunnelling between branches is in the conductivity, and is left out of the shares of the heat and of the medians.", "An element's sites are numbered in the order in which the structure lists them.", "Wavevectors q are in the reciprocal axes of the conventional cell.", "The values leave out spin–orbit coupling.", "The remaining notes are on the crystal's structure and ground state.", "The gap of a halide in r²SCAN is typically 25 to 35% too narrow, by our tests."], "caution": "Some of these results are doubtful; see the notes after them.", "values": {"conductivity_W_per_m_K": 1.1, "conductivity_by_axis_W_per_m_K": {"a": 1.1, "b": 1.0, "c": 1.2}, "isotopically_pure_conductivity_W_per_m_K": 1.1, "conductivity_in_100_nm_grains_W_per_m_K": 1.0, "conductivity_by_axis_within_one_100_nm_grain_W_per_m_K": {"a": 1.0, "b": 0.95, "c": 1.1}, "frequency_below_which_heat_is_carried_in_100_nm_grains_cm-1": {"50%": 46, "90%": 459}, "percent_of_heat_by_the_lowest_three_branches_in_100_nm_grains": 66, "lattice_thermal_diffusivity_mm2_per_s": 0.37, "isochoric_heat_capacity_MJ_per_m3_K": 2.92, "heat_carriers": {"median_free_path_nm": 5.8, "median_speed_km_per_s": 2.2, "median_lifetime_ps": 2.8, "percent_of_heat_capacity_that_carries_half_the_heat": 0.67}, "frequency_below_which_heat_is_carried_cm-1": {"50%": 44, "90%": 310}, "percent_of_heat_by_frequency_cm-1": {"0 to 100": 79, "100 to 200": 7, "200 to 300": 4, "300 to 400": 0, "400 to 500": 2, "500 to 600": 0, "600 to 700": 0, "700 to 800": 1, "800 to 900": 7}, "percent_of_heat_by_branch": {"1": 25, "2": 27, "3": 17, "4": 5, "5": 2, "6": 1, "7 to 60": 22}, "modes_that_carry_the_most_heat": [{"branch": 3, "at": "q = (0, 0, 1/5)", "equivalent_wavevectors": 2, "frequency_cm-1": 31, "speed_km_per_s": 3.9, "lifetime_ps": 8.5, "percent_of_heat": 3.4}, {"branch": 2, "at": "q = (1/9, 0, 0)", "equivalent_wavevectors": 2, "frequency_cm-1": 21, "speed_km_per_s": 3.0, "lifetime_ps": 13, "percent_of_heat": 3.0}, {"branch": 2, "at": "q = (0, 0, 1/5)", "equivalent_wavevectors": 2, "frequency_cm-1": 23, "speed_km_per_s": 2.9, "lifetime_ps": 14, "percent_of_heat": 3.0}, {"branch": 2, "at": "q = (0, 1/7, 0)", "equivalent_wavevectors": 2, "frequency_cm-1": 24, "speed_km_per_s": 2.7, "lifetime_ps": 11, "percent_of_heat": 2.7}, {"branch": 1, "at": "q = (0, 1/7, 0)", "equivalent_wavevectors": 2, "frequency_cm-1": 21, "speed_km_per_s": 2.3, "lifetime_ps": 15, "percent_of_heat": 2.6}, {"branch": 3, "at": "q = (1/9, 0, 1/5)", "equivalent_wavevectors": 4, "frequency_cm-1": 44, "speed_km_per_s": 3.7, "lifetime_ps": 3.9, "percent_of_heat": 2.4}, {"branch": 1, "at": "q = (0, 0, 1/5)", "equivalent_wavevectors": 2, "frequency_cm-1": 20, "speed_km_per_s": 2.6, "lifetime_ps": 13, "percent_of_heat": 2.4}, {"branch": 1, "at": "q = (1/9, 0, 0)", "equivalent_wavevectors": 2, "frequency_cm-1": 17, "speed_km_per_s": 2.3, "lifetime_ps": 17, "percent_of_heat": 2.3}], "heat_capacity_weighted_anharmonic_linewidth_percent_of_frequency": 7.5, "that_linewidth_without_four_phonon_scattering_percent": 4.8, "cubic_forces_at_classical_thermal_displacements_percent_of_harmonic": 23, "four_phonon_percent_of_heat_carrying_phonons_scattering": 28, "tunnelling_percent_of_conductivity": 40}, "structure": {"cell": {"a": 5.196, "b": 5.505, "c": 9.223}, "sites": [["Sb", "4a", 0.148, 0.1438, 0.1136], ["O", "4a", 0.1846, 0.658, 0.4714], ["F", "4a", 0.0412, 0.4528, 0.226], ["F", "4a", 0.0892, 0.8563, 0.7505], ["F", "4a", 0.2582, 0.1584, 0.5409]], "relaxed_in": "r²SCAN", "starting_structure": "a guess, made by putting other elements into another crystal's structure, and relaxing or resizing it with learned potentials"}, "ground_state": {"method": "r²SCAN", "program": "dft", "energy_above_hull_meV_per_atom": 4, "magnetic_order": "none"}, "notes_on_the_results": {"notes": ["The conductivity would be 29% higher without four-phonon scattering, and unchanged in the relaxation-time approximation.", "Our own correction for the longest sound waves, which phono3py's mesh samples poorly, gives 10% of the conductivity.", "The grains' walls are taken to scatter every phonon. The conductivity in grains includes 0.44 W/(m K) of tunnelling, which was calculated again with the walls' scattering added to the modes' widths. The values by axis within one grain include tunnelling.", "Tunnelling isn't calculated again for the mean values without four-phonon scattering and with one isotope of each element, but is held at 0.44 W/(m K).", "By the fitted force constants, the lowest optical mode at Γ is 45 cm⁻¹, with 60% of its kinetic energy on F (31% on F2 and 16% on F1) and 38% on Sb; and the lowest mode of the waves that double the cell, at q = (0, 0, 1/2), is 40 cm⁻¹, moving the atoms mostly along b, with 53% of its kinetic energy on Sb and 44% on F (20% on F2 and 13% on F1). A mode can be low because its atoms are heavy, so these shares needn't show which atom is held most loosely.", "At 600 K its phonons are strongly damped. Heat then also shifts their frequencies, which is left out, and can change the value by a third or more.", "A separate calculation of its harmonic spectrum, by frozen waves, found no imaginary mode at its own wavevectors.", "The remaining notes are on the crystal's structure and ground state.", "Only estimates put some other structures of this formula higher, so one may still be lower. They rest on stored DFT results in the DFT code's r²SCAN+D4, shifted by a fit to the scale of the DFT code's r²SCAN. Only the shift depends on structures that a learned potential relaxed."]}, "run_times": {"this_property": ["Drawing of randomly displaced supercells: 2 s on 4 vCPUs (AMD EPYC).", "r²SCAN single point, 62 runs: from 6 s (80 atoms, 4 k-points) to 34 s (100 atoms, 6 k-points) on 16 vCPUs, summing to 15 min.", "r²SCAN single point, 12 runs (60 atoms, 4 k-points): 15 to 40 s each on 4 vCPUs (Intel Xeon), summing to 5.2 min.", "r²SCAN DFPT permittivity and Born charges with their ground state (20 atoms, 36 k-points, further k-points of its own for the field's response): 89 s on 16 vCPUs (Intel Xeon).", "phono3py and FourPhonon, phonon Boltzmann transport with three-phonon scattering and randomly sampled four-phonon processes, after a fit of force constants to given forces (20 atoms, 315 three-phonon q-points): 5.4 min on 16 vCPUs (AMD EPYC).", "Together these used 6.2 vCPU-hours."]}}